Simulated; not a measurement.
{"formula": "Sc2Rh12Si7", "space_group": "P-3", "property": "relaxed structure and formation energy", "method": {"name": "r²SCAN", "program": "dft", "known_error": "On alloys and other crystals with few anions or none in our tests, it missed measured formation enthalpies by 0.05 eV per atom and volumes by 1.5% on average. Its competing phases and elements may have used any of our builds. Put on one zero, their energies agreed within 0.13 meV per atom in nine of ten, but about one magnetic run in fifty ended in another state."}, "notes": ["A learned potential took the relaxation's first steps, and DFT finished it. No distortion of lower symmetry was looked for, except any that an order of spins or orbitals brings, so the crystal may be unstable against one.", "The hull is built from a list of measured and predicted phases of these elements, in the same method. Most of those were relaxed by a learned potential and then loosely by DFT, which in a few left the potential's cell as it was.", "In our tests the cohesive energies of 22 transition metals missed by 0.4 eV per atom on average, and a compound carries its elements' errors in proportion.", "The states at the Fermi level are averaged over about 0.1 eV.", "A label such as Rh1 counts that element's sites, in the structure's order.", "The formation energy is relative to hcp Sc (ferromagnetic in r²SCAN, unlike the real metal; the moments lower that metal by about 40 meV per Sc atom), fcc Rh and diamond Si.", "Our list of phases has no other structure of this formula, so none was compared."], "structure": {"cell": {"a": 9.608, "c": 3.776}, "sites": [["Sc", "2d", "1/3", "2/3", 0.2495], ["Rh", "6g", 0.0655, 0.4455, 0.7485], ["Rh", "6g", 0.1193, 0.2635, 0.2446], ["Si", "1a", 0, 0, 0], ["Si", "6g", 0.1137, 0.7092, 0.7488]], "relaxed_in": "r²SCAN", "before_relaxation": {"source": "a calculated one from the Alexandria database", "space_group": "P-3", "cell": {"a": 9.69, "c": 3.796}, "sites": [["Sc", "2d", "1/3", "2/3", 0.2503], ["Rh", "6g", 0.0663, 0.4463, 0.7485], ["Rh", "6g", 0.1192, 0.2634, 0.2455], ["Si", "1a", 0, 0, 0], ["Si", "6g", 0.114, 0.7094, 0.7493]]}}, "values": {"formation_energy_eV_per_atom": -0.97, "energy_above_hull_meV_per_atom": 10, "cohesive_energy_eV_per_atom": 6.02, "band_gap_eV": 0.0, "states_at_fermi_level_per_eV_per_atom": 0.29, "unenhanced_sommerfeld_coefficient_mJ_per_K2_per_mol_of_atoms": 0.69, "density_g_per_cm3": 8.37, "volume_Å3_per_atom": 14.37, "magnetic_order": "none", "dimensions_of_bonding": 3, "is_polar": false, "nearest_neighbours_Å": {"Rh–Si": 2.34, "Sc–Si": 3.01}, "neighbours": {"Sc": "6 Si at 3.01 Å and 12 Rh (6 at 3.04, 3 at 3.36 and 3 at 3.42 Å)", "Rh1": "4 Si at 2.34 to 2.49 Å, 5 Rh at 2.74 to 2.80 Å and 3 Sc (2 at 3.04 and 1 at 3.42 Å)", "Rh2": "4 Si (2 at 2.38, 1 at 2.41 and 1 at 2.44 Å), 7 Rh at 2.75 to 2.92 Å and 1 Sc at 3.36 Å", "Si1": "6 Rh at 2.38 Å", "Si2": "7 Rh at 2.34 to 2.49 Å and 2 Sc at 3.01 Å"}, "shortest_distances_of_other_pairs_Å": {"Si–Si": 3.6, "Sc–Sc": 3.78}, "lowest_mixture_of_other_formulas": [{"formula": "ScRh4Si2", "space_group": "Pnma", "share_of_atoms": 0.5, "formation_energy_eV_per_atom": -1.029, "structure_is_from": "OQMD"}, {"formula": "ScRh6Si4", "space_group": "P-6m2", "share_of_atoms": 0.262, "formation_energy_eV_per_atom": -0.996, "structure_is_from": "OQMD"}, {"formula": "Rh3Si2", "space_group": "P-3m1", "share_of_atoms": 0.238, "formation_energy_eV_per_atom": -0.858, "structure_is_from": "the Materials Project"}], "energy_above_that_mixture_meV_per_atom": 10}, "notes_on_the_results": {"notes": ["The relaxed crystal is itself among the listed phases, one from Alexandria.", "No lower state came from starting with parallel spins."]}, "run_times": {"relaxation_and_ground_state": ["The learned potential PET-MAD, first guess at the structure, which DFT may not use (21 atoms): 14 s on 4 vCPUs (AMD EPYC).", "r²SCAN single point (21 atoms, 36 k-points, spin-polarised): 22 s on 4 vCPUs (AMD EPYC).", "r²SCAN single point, 4 runs (21 atoms): from 7 s (144 k-points, light settings) to 17 s (325 k-points) on 16 vCPUs (AMD EPYC), summing to 46 s.", "r²SCAN relaxation (21 atoms, 144 k-points, 5 steps): 24 s on 16 vCPUs (Intel Xeon).", "r²SCAN single point with band energies (21 atoms, 176 k-points, bands at 128 k-points): 14 s on 16 vCPUs (AMD EPYC).", "Together these used 25 vCPU-minutes."]}}